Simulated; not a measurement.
{"formula": "Na2NpSbTe4", "space_group": "P2/m", "property": "magnetic ground state among collinear orders", "method": {"name": "r²SCAN+rVV10", "program": "dft", "known_error": "On compounds of Ce, Yb and the actinides in our tests, it told rightly whether a magnet has a net moment or is an antiferromagnet in 29 of 41, and gave moments to 30 of 43 that have no magnetic order."}, "notes": ["The moments are spins alone, and a site's is that within a sphere whose radius is about 0.4 of its atom's shortest bond.", "A label such as Te1 counts that element's sites, in the structure's order.", "The values with spin–orbit coupling rest on a further run, with no atom moved and the spins started along c. All the others leave it out. A small change in an actinide's spin doesn't show that the coupling matters little.", "A partly filled 5f shell has several states in r²SCAN, and a calculation can end in one that is up to 0.1 eV per atom above the lowest, with another gap and another ranking of the magnetic orders.", "The moments on neptunium are the spins alone, without the orbital moment, which opposes the spin and is usually as large or larger. The real moments on neptunium, and their order, may be quite different, or they may vanish.", "The ground state's two gaps alone don't show whether spin–orbit coupling has inverted the bands.", "With moments on an open 5f shell, the gap in r²SCAN+rVV10 was typically one to two thirds of HSE06's in our tests, both without spin–orbit coupling, which may narrow them.", "With spin–orbit coupling a gap in r²SCAN+rVV10 is usually too narrow, unless the bands are inverted, so it needn't be nearer the real one than the gap without."], "caution": "Some of these results are doubtful; see the notes after them.", "structure": {"cell": {"a": 7.738, "b": 4.447, "c": 7.862, "beta": 109.04}, "sites": [["Na", "1a", 0, 0, 0], ["Na", "1e", 0.5, 0.5, 0], ["Np", "1f", 0, 0.5, 0.5], ["Sb", "1g", 0.5, 0, 0.5], ["Te", "2m", 0.253, 0, 0.7404], ["Te", "2n", 0.2603, 0.5, 0.2636]], "relaxed_in": "r²SCAN+rVV10", "starting_structure": "a calculated one from the Alexandria database"}, "values": {"magnetic_order": "antiferromagnetic", "kind_of_order_is_decided_in_this_method": false, "net_moment_μB_per_formula_unit": 0.0, "site_moments_μB": {"Np": [3.84, -3.84], "Te1": [0.03, -0.03]}, "with_spin_orbit": {"sizes_of_spin_moments_μB": {"Np": 3.69}}, "without_it_on_the_same_k_points": {"sizes_of_spin_moments_μB": {"Np": 3.84}}, "list_of_orders_from_another_structure_or_filling": [{"order": "the ground state's order (spins opposed in none of the Np–Np pairs at 4.47 Å, all at 7.75 Å and all at 7.82 Å)", "energy_meV_per_magnetic_atom": -204}, {"order": "spins opposed in none of the Np–Np pairs at 4.47 Å, all at 7.75 Å and none at 7.82 Å", "energy_meV_per_magnetic_atom": -2.5}, {"order": "spins opposed in all of the Np–Np pairs at 4.47 Å, all at 7.75 Å and all at 7.82 Å", "energy_meV_per_magnetic_atom": -0.6}, {"order": "spins opposed in none of the Np–Np pairs at 4.47 Å, none at 7.75 Å and all at 7.82 Å", "energy_meV_per_magnetic_atom": -0.6}, {"order": "parallel spins", "energy_meV_per_magnetic_atom": 0}]}, "ground_state": {"method": "r²SCAN+rVV10", "program": "dft", "energy_above_hull_meV_per_atom": 9}, "notes_on_the_results": {"notes": ["By their coarse meshes of k-points, the list's energies can be several meV off.", "The runs in the list of orders had another structure, spin state or filling of the orbitals than the ground state, so their energies don't measure the coupling of its spins.", "Spins are parallel out to 4.45 Å, and opposed in all of the Np–Np pairs at 7.74 Å and in all at 7.86 Å. The spins form alternating (1 0 −1) layers, 6.4 Å apart.", "This is the lowest state found from eight collinear starts. The list's distances and energies, per Np, are from rougher runs with fewer k-points, on the structure relaxed from parallel spins. With the two compared states relaxed and with the full k-points, this state lies 205 meV per Np below parallel spins. The list leaves out further states, from −0.2 up.", "Its orders lie further apart than couplings of spins could put them, mostly by their fillings of the 5f orbitals, so the order is in doubt."]}}